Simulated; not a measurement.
{"material": "amorphous SiO₂", "defect": "electrons trapped by the film itself, singly and as a closed-shell pair", "method": "These results are calculated by density functional theory, in the hybrid HSE06 unless a key names another functional. The film is modelled by 6 periodic cells, with no surface, which were chosen from 12 for a low energy, a wide gap and few dangling bonds. First the learned potential PET-MAD-S 1.6 quenched them from the melt at about 80 K/ps, with springs to keep hot anions from pairing. r²SCAN then aged each by keeping whichever of over 100 local disturbances lowered it, and r²SCAN+rVV10 relaxed it to zero stress. Plain r²SCAN then relaxed its atoms once more. Each site is one cell, with the deepest trap that was found in it at each charge. A pair can lie elsewhere than a single carrier, or switch several bonds, so U needn't be one trap's. Our plane-wave PAW DFT code relaxed each charge at fixed volume and spin, first in r²SCAN (500 eV) from distorted starts and from the neighbouring charges' structures, and then in HSE06 (450 eV) from the best of those, at the k-point (¼, ¼, ¼), with Γ too for the band edges. Spin–orbit coupling and zero-point motion are left out. Charged cells have Kumagai and Oba's correction, and vertical levels that of Gake et al., both in our own code, with the film's dielectric constants from perturbation theory in r²SCAN, at Γ in one to three of its cells.", "known_error": "In our tests, mostly on vacancies, H and main-group guests in oxides and nitrides, a site's thermodynamic level in HSE06 moved by 0.05 eV in VASP at the same structures (root mean square), by 0.2 in a cell four times as large, and by 0.2 with 60% more starts, which moved a mean of six sites by 0.1. Most hardly moved, and a few by 1 eV or more. Those starts moved HSE06's vertical levels by 0.4 eV, and formation energies in both HSE06 and r²SCAN by 0.2, apart from two sites in Si₃N₄. Where we compared them, HSE06's gaps of such cells lay from about 1.5 eV under measured ones (SiO₂ and AlN) to about 1 over (Nb₂O₅), so whether a level near an edge is in a real film's gap isn't settled.", "check_against_measurements": "In HSE06, eleven vertical levels in amorphous oxides were 0.9 eV from measured absorption, photoemission and detrapping energies (root mean square), which misses our bar of 0.6, though an absorption also has the attraction that these leave out. The error in a change was 1.2 eV, against 2.1 for predicting none. HSE06's thermodynamic levels in two silicate glasses failed against redox potentials in melts: under 80% of pairs were in order, and changes were worse than predicting none. A melt compensates each charge and these cells don't, and the errors follow the defect's charge, by about 1 eV for each unit.", "warnings": ["Some of these results are doubtful; see the notes after them."], "definitions": "A level is the Fermi level at which two relaxed charges are equal in energy, whatever barrier lies between them. A vertical level keeps the atoms of its first charge, and has no attraction between electron and hole. Each method's edges are its own highest filled and lowest empty levels of the same cell with nothing added. They can be tail states, and they and the film's own traps can lie on the miscoordinated atoms that a fast quench leaves. U is the level at which a charge gains an electron less that at which it loses one. A carrier counts as spread if under about half of it lies in a sphere of 15 atoms' volume. So small a cell can't hold a shallow, hydrogen-like state. A state with no unpaired electron is spin-restricted. Each method has its own state of each charge, which is the lowest that it found, except that one with a spread carrier has to be 0.7 eV lower to count. Charges that weren't tried can be lower, as the film itself can trap further carriers. A bond is any contact within 0.45 Å of the covalent radii's sum that no third atom bridges at over 80°. An atom's spin or share is that in its Voronoi cell.", "charges_tried": ["0", "−1", "−2"], "site": "1 of 6", "the_host_cells_atoms_by_number_of_bonds_in_r2scan": {"O": {"2": 72}, "Si": {"4": 36}}, "structure_before_relaxing_made_from_the_r2scan_host": {"lattice_angstrom": [[11.376, -0.183, 0.083], [-0.183, 11.779, 0.377], [0.083, 0.377, 11.96]], "positions_angstrom": {"O1": [1.97, 9.82, 11.91], "O2": [2.3, 9.64, 4.19], "O3": [10.48, 2.21, 10.49], "O4": [1.3, 4.61, 3.98], "O5": [5.87, 3.27, 6.01], "O6": [4.55, 8.43, 3.78], "O7": [4.61, 11.02, 4.01], "O8": [11.03, 9.3, 10.87], "O9": [1.16, 7.24, 3.78], "O10": [1.61, 10.75, 9.49], "O11": [3.93, 6.27, 11.7], "O12": [4.97, 10.13, 6.44], "O13": [10.45, 5.49, 7.13], "O14": [9.49, 6.19, 12.12], "O15": [6.29, 6.56, 4.25], "O16": [8.74, 8.62, 4.32], "O17": [3.85, 6.69, 9.14], "O18": [0.23, 9.35, 2.57], "O19": [5.28, 1.68, 1.22], "O20": [6.49, 10.69, 10.13], "O21": [9.2, 9.83, 6.56], "O22": [8.81, 4.47, 2.39], "O23": [4.32, 10.02, 8.95], "O24": [0.41, 2.1, 4.07], "O25": [6.4, 5.69, 6.76], "O26": [2.71, 11.08, 7.15], "O27": [5.01, 6.68, 1.91], "O28": [6.47, 3.86, 8.61], "O29": [10.86, 10.85, 0.69], "O30": [0.01, 9.15, 5.22], "O31": [6.12, 5.9, 10.27], "O32": [1.33, 6.48, 8.06], "O33": [1.57, 1.25, 7.79], "O34": [4.58, 4.18, 1.63], "O35": [8.68, 10.7, 11.4], "O36": [2.53, 0.57, 12.23], "O37": [7.26, 2.81, 3.79], "O38": [0.4, 1.68, 1.44], "O39": [8.39, 0.94, 9.36], "O40": [8.34, 3.88, 6.79], "O41": [9.13, 7.06, 2.36], "O42": [0.98, 3.34, 6.29], "O43": [11.14, 4.56, 11.08], "O44": [3.51, 9.99, 1.9], "O45": [5.22, 8.38, 10.73], "O46": [10.27, 3.97, 5.01], "O47": [10.62, 11.44, 3.35], "O48": [2.98, 8.46, 7.41], "O49": [6.85, 8.41, 2.46], "O50": [8.49, 4.7, 10.19], "O51": [8.59, 6.02, 5.35], "O52": [1.84, 8.19, 9.87], "O53": [10.85, 8.11, 7.69], "O54": [10.34, 6.46, 9.56], "O55": [6.0, 0.86, 5.24], "O56": [10.48, 1.89, 7.87], "O57": [2.49, 5.82, 1.98], "O58": [6.36, 3.37, 11.1], "O59": [7.77, 2.43, 1.17], "O60": [2.82, 2.29, 1.79], "O61": [9.56, 1.97, 2.91], "O62": [0.11, 10.85, 7.28], "O63": [9.08, 9.69, 2.03], "O64": [10.58, 11.65, 9.97], "O65": [0.95, 3.55, 8.92], "O66": [7.04, 0.82, 11.59], "O67": [11.23, 5.51, 2.11], "O68": [4.67, 2.54, 3.69], "O69": [4.29, 10.86, 11.42], "O70": [7.08, 10.49, 5.05], "O71": [1.66, 2.88, 11.32], "O72": [7.17, 8.11, 6.27], "Si73": [8.43, 8.43, 2.76], "Si74": [10.99, 1.27, 2.9], "Si75": [2.52, 7.44, 8.6], "Si76": [9.83, 5.47, 10.72], "Si77": [10.29, 10.69, 11.25], "Si78": [1.83, 1.63, 0.7], "Si79": [5.08, 9.95, 10.34], "Si80": [6.75, 4.14, 7.05], "Si81": [5.96, 2.37, 4.67], "Si82": [9.43, 4.84, 6.08], "Si83": [3.73, 9.78, 3.46], "Si84": [5.6, 11.08, 5.29], "Si85": [8.33, 2.94, 2.59], "Si86": [7.11, 6.62, 5.65], "Si87": [11.09, 6.58, 8.14], "Si88": [2.96, 10.51, 0.49], "Si89": [1.41, 11.43, 8.04], "Si90": [4.35, 2.66, 2.11], "Si91": [10.75, 9.39, 6.72], "Si92": [0.4, 3.38, 10.44], "Si93": [3.75, 9.9, 7.46], "Si94": [4.8, 6.82, 10.46], "Si95": [0.4, 3.55, 4.8], "Si96": [1.25, 9.54, 10.5], "Si97": [0.92, 8.83, 3.95], "Si98": [9.98, 1.26, 9.28], "Si99": [6.57, 1.88, 0.26], "Si100": [9.66, 5.68, 1.75], "Si101": [1.19, 5.85, 2.94], "Si102": [0.66, 2.57, 7.66], "Si103": [8.03, 9.31, 5.59], "Si104": [5.67, 7.51, 3.1], "Si105": [7.53, 11.69, 10.82], "Si106": [10.56, 10.31, 2.19], "Si107": [3.94, 5.63, 1.33], "Si108": [6.88, 4.48, 10.05]}}, "gap_in_hse06_ev": 7.56, "gap_in_r2scan_ev": 6.42, "levels": [{"charges": "0/−1", "above_valence_edge_in_hse06_ev": 7.69, "below_conduction_edge_in_hse06_ev": -0.13, "above_valence_edge_in_r2scan_ev": 6.61, "notes_on_hse06": ["Here it lies above the conduction edge, so charge −1 is at best metastable."]}, {"charges": "−1/−2", "above_valence_edge_in_hse06_ev": 7.02, "below_conduction_edge_in_hse06_ev": 0.54, "above_valence_edge_in_r2scan_ev": 6.17}, {"charges": "0/−2", "above_valence_edge_in_hse06_ev": 7.36, "below_conduction_edge_in_hse06_ev": 0.2, "above_valence_edge_in_r2scan_ev": 6.39}], "vertical_levels": [{"from_charge": "−1", "to_charge": "0", "above_valence_edge_in_hse06_ev": 2.91, "below_conduction_edge_in_hse06_ev": 4.65}, {"from_charge": "−1", "to_charge": "−2", "above_valence_edge_in_hse06_ev": 8.42, "below_conduction_edge_in_hse06_ev": -0.86, "notes_on_hse06": ["Here it lies within the conduction band."]}, {"from_charge": "−2", "to_charge": "−1", "above_valence_edge_in_hse06_ev": 5.52, "below_conduction_edge_in_hse06_ev": 2.04}], "u_by_charge_in_hse06_ev": {"−1": -0.67}, "states_in_hse06": [{"charge": "0", "unpaired_electrons": 0, "lowest_of_the_charges_tried_at_fermi_levels": "below 7.36 eV", "unpaired_electrons_tried_in_either_method": [0], "starts": {"HSE06": 1, "r²SCAN": 3}, "largest_force_ev_per_angstrom": 0.02}, {"charge": "−1", "unpaired_electrons": 1, "carriers": "bound", "correction_included_in_hse06_ev": 0.38, "atoms_with_most_spin": [{"atom": "Si98", "spin": 0.69, "bonds": "O at 1.60, O at 1.66, O at 1.66 Å"}], "other_minima": [{"uncorrected_energy_over_this_in_hse06_ev": 0.24, "unpaired_electrons": 1}, {"uncorrected_energy_over_this_in_hse06_ev": 0.44, "unpaired_electrons": 1}, {"uncorrected_energy_over_this_in_hse06_ev": 0.7, "unpaired_electrons": 1}, {"uncorrected_energy_over_this_in_hse06_ev": 0.79, "unpaired_electrons": 1}, {"uncorrected_energy_over_this_in_hse06_ev": 0.89, "unpaired_electrons": 1}], "unpaired_electrons_tried_in_either_method": [1], "starts": {"HSE06": 6, "r²SCAN": 12}, "largest_force_ev_per_angstrom": 0.023, "relaxed_positions_of_atoms_that_moved_over_0.15_angstrom": {"O1": [2.09, 9.93, 11.84], "O3": [11.37, 1.15, 10.57], "O8": [11.08, 9.85, 10.82], "O9": [1.34, 7.21, 3.63], "O10": [1.73, 10.99, 9.45], "O12": [5.15, 10.16, 6.53], "O14": [9.64, 5.8, 12.03], "O16": [8.73, 8.48, 4.18], "O17": [3.73, 6.83, 9.27], "O20": [6.71, 10.62, 10.4], "O21": [9.32, 9.75, 6.39], "O23": [4.53, 10.19, 9.03], "O26": [2.9, 11.18, 7.16], "O27": [4.84, 6.76, 1.99], "O28": [6.29, 3.92, 8.59], "O29": [10.97, 10.94, 0.77], "O30": [0.05, 8.75, 5.26], "O31": [6.11, 6.08, 10.13], "O32": [1.38, 6.61, 7.97], "O33": [1.34, 1.15, 7.37], "O34": [4.67, 4.23, 1.79], "O35": [8.88, 11.53, 11.52], "O36": [2.66, 0.65, 12.32], "O39": [8.1, 1.03, 9.01], "O41": [9.03, 7.04, 2.02], "O43": [10.68, 3.69, 10.89], "O48": [3.1, 8.61, 7.51], "O50": [8.37, 4.71, 10.03], "O52": [1.66, 8.4, 9.79], "O53": [10.63, 7.94, 7.77], "O54": [10.62, 6.04, 9.62], "O55": [6.16, 0.83, 5.23], "O56": [10.31, 2.04, 7.72], "O57": [2.43, 5.62, 1.87], "O58": [6.21, 3.67, 11.18], "O62": [0.37, 10.47, 7.19], "O64": [10.13, 11.46, 9.34], "O65": [1.0, 3.25, 8.93], "O66": [6.86, 1.13, 11.32], "O69": [4.43, 10.96, 11.53], "O71": [1.77, 2.99, 11.43], "Si73": [8.41, 8.39, 2.6], "Si75": [2.47, 7.61, 8.63], "Si76": [9.84, 5.05, 10.63], "Si77": [10.46, 11.41, 11.08], "Si79": [5.22, 10.04, 10.47], "Si89": [1.47, 11.39, 7.91], "Si91": [10.79, 9.14, 6.71], "Si92": [0.49, 2.84, 10.43], "Si93": [3.93, 10.01, 7.56], "Si96": [1.25, 9.81, 10.46], "Si98": [9.43, 0.68, 8.09], "Si99": [6.49, 2.07, 0.2], "Si102": [0.53, 2.51, 7.57], "Si103": [8.11, 9.24, 5.46], "Si105": [7.56, 11.96, 10.74], "Si108": [6.76, 4.6, 9.99]}}, {"charge": "−2", "unpaired_electrons": 0, "carriers": "bound", "lowest_of_the_charges_tried_at_fermi_levels": "above 7.36 eV", "correction_included_in_hse06_ev": 1.58, "trapped_pairs": [{"what": "a pair of electrons", "mainly_on": [{"atom": "Si98", "share": 0.63, "bonds": "O at 1.69, O at 1.76, O at 1.79 Å"}]}], "unpaired_electrons_tried_in_either_method": [0], "starts": {"HSE06": 1, "r²SCAN": 48}, "largest_force_ev_per_angstrom": 0.013, "relaxed_positions_of_atoms_that_moved_over_0.15_angstrom": {"O1": [2.08, 9.94, 11.84], "O3": [11.46, 1.14, 10.6], "O8": [11.06, 9.86, 10.78], "O9": [1.35, 7.21, 3.63], "O10": [1.74, 10.99, 9.44], "O12": [5.13, 10.16, 6.51], "O14": [9.66, 5.78, 12.03], "O16": [8.7, 8.44, 4.17], "O17": [3.75, 6.85, 9.26], "O20": [6.73, 10.64, 10.41], "O21": [9.33, 9.69, 6.36], "O23": [4.55, 10.19, 9.02], "O26": [2.89, 11.21, 7.17], "O27": [4.83, 6.75, 1.99], "O28": [6.28, 3.93, 8.6], "O30": [0.07, 8.73, 5.27], "O31": [6.11, 6.07, 10.16], "O32": [1.4, 6.61, 7.98], "O33": [1.32, 1.17, 7.36], "O34": [4.65, 4.23, 1.77], "O35": [8.89, 11.56, 11.55], "O36": [2.67, 0.66, 12.33], "O39": [8.09, 1.11, 9.06], "O41": [9.02, 7.04, 1.98], "O43": [10.71, 3.69, 10.87], "O48": [3.1, 8.63, 7.51], "O50": [8.37, 4.71, 10.04], "O52": [1.67, 8.41, 9.8], "O53": [10.65, 7.94, 7.79], "O54": [10.62, 6.03, 9.62], "O55": [6.15, 0.82, 5.2], "O56": [10.31, 2.15, 7.85], "O57": [2.41, 5.61, 1.87], "O58": [6.21, 3.65, 11.19], "O62": [0.39, 10.46, 7.19], "O64": [10.1, 11.54, 9.34], "O65": [1.1, 3.25, 8.95], "O66": [6.85, 1.09, 11.38], "O69": [4.41, 10.96, 11.52], "O70": [7.13, 10.38, 4.92], "O71": [1.79, 3.02, 11.46], "Si73": [8.4, 8.39, 2.59], "Si75": [2.48, 7.62, 8.64], "Si76": [9.85, 5.02, 10.62], "Si77": [10.44, 11.45, 11.0], "Si79": [5.25, 10.06, 10.46], "Si91": [10.8, 9.14, 6.71], "Si92": [0.54, 2.84, 10.41], "Si93": [3.92, 10.04, 7.56], "Si96": [1.23, 9.83, 10.45], "Si98": [9.33, 0.66, 7.89], "Si99": [6.49, 2.05, 0.22], "Si102": [0.5, 2.53, 7.61], "Si103": [8.11, 9.22, 5.45], "Si105": [7.59, 12.0, 10.73], "Si108": [6.76, 4.58, 10.0]}}], "notes_on_the_results": {"warnings": ["HSE06 often shares a hole between two O in silica, as at five of our six sites of Al there, where spin resonance finds it on one."]}}